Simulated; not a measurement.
{"formula": "ScTaB3", "space_group": "Cmcm", "property": "orbital make-up of the electronic states", "method": {"name": "r²SCAN, with Löwdin's projections of the states", "program": "our DFT code", "known_error": "In our tests on 61 crystals, our DFT code and VASP agreed within 0.05 eV on a centre and 1 point on a share nine times in ten, but another choice of orbitals often changes a share by 10 to 60% of itself, and typically moves a centre by 0.1 eV, or by 0.3 for an early metal's d and 0.7 for a metal's p."}, "notes": ["Our DFT code projects the states on free atoms' orbitals, made orthogonal by Löwdin's method, and our own script averages over energy, so counts and shares are approximate.", "A shell's centre is the mean energy of the middle 80% of its filled states, over all its element's atoms, and its marks are the means around their 10% and 90% points. Its count includes its share of the bonds, so a formally empty shell has one too.", "Energies are from the Fermi level, and states are counted down to −17 eV. A shell may have gaps between its marks, so its centre is a mean and needn't be a level. Weight in a distant band can pull a mark far out, and the centre too.", "Densities of states are of both spins, and are converged to about 5%, except beside narrow peaks and in dips. Those at the Fermi level are averaged over about 0.1 eV, so beside a steep edge they take in its tail.", "The rest of the states lies in shells that aren't named, such as most elements' outer s, or in no orbital, as between the atoms. Most metals' empty p shells aren't projected on, so their neighbours' counts and shares take in part of that weight.", "The d shell of Sc is wide enough to take in part of the neighbours' states, so its weight in the filled states and at the Fermi level can be too high.", "These states are calculated without spin–orbit coupling, which would split Ta 5d."], "structure": {"cell": {"a": 3.412, "b": 19.599, "c": 3.116}, "sites": [["Sc", "4c", 0, 0.0701, 0.25], ["Ta", "4c", 0, 0.7963, 0.25], ["B", "4c", 0, 0.384, 0.25], ["B", "4c", 0, 0.4773, 0.25], ["B", "4c", 0, 0.666, 0.25]], "relaxed_in": "r²SCAN", "starting_structure": "a calculated one from the Alexandria database"}, "values": {"filled_shells": {"Sc 3d": {"electrons_per_atom": 1.9, "centre_eV": -2.77, "lower_mark_eV": -8.3, "upper_mark_eV": -0.3}, "Ta 5d": {"electrons_per_atom": 3.9, "centre_eV": -2.96, "lower_mark_eV": -7.1, "upper_mark_eV": -0.8}, "B 2p": {"electrons_per_atom": 2.6, "centre_eV": -3.99, "lower_mark_eV": -8.5, "upper_mark_eV": -1.6}}, "states_at_the_fermi_level_per_eV_per_atom": 0.27, "mean_states_per_eV_per_atom_in_ranges_from_the_fermi_level": {"−1.5 to 0 eV": 0.26, "−0.3 to 0 eV": 0.29, "0 to 0.3 eV": 0.24, "0 to 1.5 eV": 0.19}, "shares_at_the_fermi_level_percent": {"Sc 3d": 39, "Ta 5d": 36, "B 2p": 21, "the rest": 4}, "states_at_the_fermi_level_per_eV_per_atom_of_its_element": {"Sc 3d": 0.52, "Ta 5d": 0.49, "B 2p": 0.093}}, "ground_state": {"method": "r²SCAN", "program": "our DFT code", "energy_above_hull_meV_per_atom": 16, "magnetic_order": "none"}, "notes_on_the_results": {"notes": ["Within 1.5 eV of the Fermi level the density of states, per eV and atom and averaged over about 0.1 eV, is highest (0.38) at the lower end of that range. Within 1.5 eV of the Fermi level it is lowest (0.12) at +0.90 eV."]}, "run_times": {"this_property": ["Our DFT code, r²SCAN single point with density of states (10 atoms, 11×11×11 k-mesh, 8,400-point k-mesh for the density of states): 38 s on 16 vCPUs (AMD EPYC)."]}}